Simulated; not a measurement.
{"defect": "interstitial H", "stack": "monoclinic ZrO₂(010) between TiN(001) electrodes", "series": ["Interstitial H, in a stack of monoclinic ZrO₂(010) between TiN(001) electrodes, by its depth", "Interstitials at interface 1, in a stack of monoclinic ZrO₂(010) between TiN(001) electrodes, by the element", "Interstitial H at the interface, for monoclinic ZrO₂ between electrodes, by the electrode"], "model": "The clean cell has 288 atoms and an area of 108 Å², with sides of 10.7 and 10.8 Å. It repeats the electrode and the oxide with no vacuum, so it's a shorted capacitor with two interfaces, whose outer planes of metal are 21.6 Å apart. The electrode is 5 atomic planes of rock-salt TiN(001). It's strained by +3.3% and −2.3% in the plane, to fit the oxide, which has r²SCAN's lattice. The oxide has its exact formula, with no further oxygen for the electrode. From interface 1 to 2, its planes of 8 cations have 12, 12, 16, 16, 16, 16, 13 and 11 O atoms before, between and after them. The electrode has drawn O outwards, so that the oxide's outer layers are rebuilt and have O vacancies of their own. The learned potential PET-MAD annealed its faces from 2200 K, with springs that kept the electrode whole and the layers from mixing. r²SCAN took the lowest of 3 such stacks, tried 14 local disturbances on it (none of the last round lowered it by over 0.06 eV), and relaxed its atoms and period. It is one model, and a real interface has many structures. This stack's scavenging energies on an inner site of N are for the electrode's middle plane. ", "method": "Plane-wave PAW DFT, with waves that fade out about a cutoff of 510 eV and end at 561, a shifted 2×2×1 k-mesh and 0.2 eV of Gaussian smearing, extrapolated to none. The meta-GGA r²SCAN relaxed all the atoms. The screened hybrid HSE06, the meta-GGA LAK and the GGA PBEsol are single points on its structures. Each functional's last run had a search for lower electronic states, and a free spin unless a note says otherwise. A hybrid gives the oxide the widest gap of these, and is the least suited to the metal. The learned potential PET-MAD tried it in 14 voids of this region, and relaxed 27 more starts around the best. r²SCAN relaxed 4 of the resulting forms. Before r²SCAN's lowest form was chosen, another learned potential relaxed 64 distortions of the best so far, which gave no new form to try. The lattice is the clean stack's. Every formation energy includes r²SCAN's step to a 4×4×1 mesh, which is +0.00 eV. The oxide's band edges are its bulk's in the same functional, lined up by the potential at its inner atoms. The cell is neutral, so any charge on the defect comes from the electrodes, whose Fermi level sets it. Every value is for this cell's 9.2 × 10¹³ defects per cm², with no correction to a lone defect. Inside the oxide that density favours smaller charges, lowers a positive defect's levels and raises a negative one's. No value has vibrations or temperature.", "known_errors": "Against 10 measured barriers for electrons, in stacks with stoichiometric interfaces, HSE06 was 1.34 eV off on average (42% of their size), mostly too low. That failed our check, as it did no better between like cases than predicting no change. Against 8 measured barriers for electrons, in stacks with oxidised interfaces, HSE06 was 0.80 eV off on average (25% of their size), mostly too low. That failed our check, as it did no better between like cases than predicting no change. A defect's shift of the barrier had the measured sign in 9 of 9 cases in HSE06, as a median over sites, though 7 of those medians were under 0.1 eV. No formation energy or size of a shift was checked. Where this model's barriers differ from a real gate's, a defect inside the oxide can take another charge there, and its energy differs by about its charge times that. In r²SCAN, doubling the cell's area (at one k-point) lowered the formation energies of charged defects inside the oxide by 0.07 to 0.21 eV in HfO₂ (four cases, averaging 3.5% of their mean size) and by 0.4 to 0.5 eV in SiO₂ (three, 23%). It moved two in amorphous Al₂O₃ by −0.1 and +0.7 eV, the second of which had rebuilt the small cell's glass, and two at an interface by up to 0.06 eV. A harder search, from other random starts, agreed within 0.02 eV in 22 of 23 sampled cases, and lowered one O vacancy in a glass by 1.4 eV (23%). Both used only PET-MAD. Further starts from another learned potential lowered 5 of 50 cases by over 0.1 eV, by a median of 0.4 eV (19%) and up to 4.8, and the method says whether this case had those. No search annealed, so a lower form can still be missed, above all in a glass.", "notes": ["The barrier's shift is this form's, and not the defect's in general. In r²SCAN another form, in which no atom has left its site, is 0.67 eV higher, and at this cell's density shifts it by −0.04 eV instead of +0.15.", "In PBEsol the oxide's inner atoms hold a little charge at the Fermi level, in the tails of the electrode's states or in states of their own."], "conventions": "A formation energy exchanges atoms with H₂ molecules. Edges and peaks count from the Fermi level, and the near atoms' places from the defect, with z rising through the oxide from interface 1 to 2. The barrier runs from the Fermi level to the oxide's conduction edge. The bands' shift fades towards a far electrode because the two are shorted. The barrier's shift follows that of the bands back to the nearer interface, and a positive one raises the electrode's effective work function. A peak is one in the density of Kohn–Sham states on the oxide's atoms near the defect, between −5 and +2.8 eV, and isn't a charge transition level. An orbital of both spins that lay wholly on those atoms would count as two states.", "formation_energy_eV": {"HSE06": -0.22, "LAK": -0.28, "r²SCAN": -0.25, "PBEsol": -0.19}, "electron_barrier_of_the_clean_interface_eV": {"HSE06": 0.57, "LAK": 0.39, "r²SCAN": 0.38, "PBEsol": 0.32}, "shift_of_that_barrier_eV": {"HSE06": 0.17, "LAK": 0.14, "r²SCAN": 0.15, "PBEsol": 0.12}, "agreement_of_the_functionals": {"formation_energy": "the same sign in all, with a spread of 0.09 eV, or 38% of its mean size", "shift_of_the_barrier": "the same sign in all, with a spread of 0.05 eV, or 34% of its mean size"}, "relaxed_structure": {"r²SCAN": {"bonds_angstrom": {"H289": {"Ti111": 1.96, "Zr135": 2.21, "Zr129": 2.38, "Zr130": 2.38}}, "new_bonds_between_host_atoms_angstrom": {"O123–Zr155": 2.18, "O123–Zr157": 2.27, "Zr129–O140": 2.21, "Zr129–O147": 2.31}, "broken_bonds_angstrom": {"N107–Zr129": 3.0, "Ti111–O123": 4.22, "O123–Zr135": 3.41, "Zr134–O148": 3.07}, "largest_move_of_a_host_atom_angstrom": {"within 5 Å": 1.96, "beyond": 0.36}, "near_atoms_angstrom": {"H289": [0.0, 0.0, 0.0], "Ti111": [-0.06, -0.09, -1.96], "Zr135": [0.05, 2.19, 0.32], "O123": [0.7, -0.61, 2.16], "Zr129": [-0.62, -1.98, 1.15], "Zr130": [2.28, -0.39, 0.53], "N106": [2.06, -0.43, -1.77], "N99": [0.28, 2.08, -1.83], "O126": [1.53, -2.35, 0.2], "O127": [2.24, 1.71, 0.32], "N107": [-0.34, -2.16, -1.83], "N100": [-2.08, 0.36, -1.95], "O121": [-1.88, 2.47, 0.18], "O140": [-1.84, -0.64, 2.43], "O151": [0.23, 2.05, 2.38], "O145": [-2.46, -1.99, 0.22], "Ti110": [2.45, 1.65, -1.93]}}}, "other_minima_without_the_electronic_search": {"r²SCAN": [{"eV_higher": 0.67, "bonded_to": "one N"}, {"eV_higher": 0.72, "bonded_to": "one N"}]}, "electrons": {"HSE06": {"oxide_edges_nearest_the_defect_in_the_clean_stack_eV": {"valence": -4.64, "conduction": 0.57}, "those_edges_as_the_layer_of_defects_shifts_them_eV": {"valence": -4.55, "conduction": 0.66}, "peaks_that_it_adds_in_that_gap": "none found", "bader_electrons_gained_by_the_electrode": -0.33, "bader_charges": {"H289": -0.67, "Ti111": 1.83, "Zr135": 2.52, "Zr129": 2.67, "Zr130": 2.6}, "their_changes_from_the_clean_stack": {"Ti111": -0.03, "Zr135": -0.06, "Zr129": 0.08, "Zr130": 0.03}, "spin_on_the_near_atoms_muB": 0.01, "shift_of_the_oxide's_bands_eV_by_distance_from_that_interface": {"5 Å": 0.09, "8 Å": 0.12, "11 Å": 0.08, "14 Å": 0.06, "17 Å": 0.04}}, "LAK": {"oxide_edges_nearest_the_defect_in_the_clean_stack_eV": {"valence": -3.9, "conduction": 0.39}, "those_edges_as_the_layer_of_defects_shifts_them_eV": {"valence": -3.81, "conduction": 0.47}, "peaks_that_it_adds_in_that_gap": "none found", "bader_electrons_gained_by_the_electrode": -0.37, "bader_charges": {"H289": -0.7, "Ti111": 1.87, "Zr135": 2.52, "Zr129": 2.65, "Zr130": 2.6}, "their_changes_from_the_clean_stack": {"Ti111": -0.01, "Zr135": -0.06, "Zr129": 0.07, "Zr130": 0.03}, "spin_on_the_near_atoms_muB": 0.01, "shift_of_the_oxide's_bands_eV_by_distance_from_that_interface": {"5 Å": 0.08, "8 Å": 0.1, "11 Å": 0.07, "14 Å": 0.05, "17 Å": 0.03}}, "r²SCAN": {"oxide_edges_nearest_the_defect_in_the_clean_stack_eV": {"valence": -3.78, "conduction": 0.38}, "those_edges_as_the_layer_of_defects_shifts_them_eV": {"valence": -3.69, "conduction": 0.46}, "peaks_that_it_adds_in_that_gap": "none found", "bader_electrons_gained_by_the_electrode": -0.33, "bader_charges": {"H289": -0.68, "Ti111": 1.8, "Zr135": 2.48, "Zr129": 2.62, "Zr130": 2.56}, "their_changes_from_the_clean_stack": {"Ti111": -0.02, "Zr135": -0.06, "Zr129": 0.08, "Zr130": 0.03}, "spin_on_the_near_atoms_muB": 0.01, "shift_of_the_oxide's_bands_eV_by_distance_from_that_interface": {"5 Å": 0.08, "8 Å": 0.11, "11 Å": 0.07, "14 Å": 0.05, "17 Å": 0.03}}, "PBEsol": {"oxide_edges_nearest_the_defect_in_the_clean_stack_eV": {"valence": -3.27, "conduction": 0.32}, "those_edges_as_the_layer_of_defects_shifts_them_eV": {"valence": -3.21, "conduction": 0.38}, "peaks_that_it_adds_in_that_gap": "none found", "bader_electrons_gained_by_the_electrode": -0.3, "bader_charges": {"H289": -0.62, "Ti111": 1.69, "Zr135": 2.36, "Zr129": 2.5, "Zr130": 2.44}, "their_changes_from_the_clean_stack": {"Ti111": -0.03, "Zr135": -0.06, "Zr129": 0.07, "Zr130": 0.02}, "spin_on_the_near_atoms_muB": 0.0, "shift_of_the_oxide's_bands_eV_by_distance_from_that_interface": {"5 Å": 0.06, "8 Å": 0.08, "11 Å": 0.05, "14 Å": 0.03, "17 Å": 0.02}}}, "run_times": ["survey of an interstitial's places with the learned potential PET-MAD (289 atoms): 162 s on 16 vCPUs (AMD EPYC).", "search of the defect's forms with the learned potential PET-MAD (289 atoms): 309 s on 16 vCPUs (Intel Xeon).", "relaxation with r²SCAN (288 atoms): 156 s on 16 vCPUs (AMD EPYC).", "single point with r²SCAN, 5 runs (288 to 289 atoms): 542 to 1,011 s each on 32 vCPUs (AMD EPYC, Intel Xeon).", "relaxation with r²SCAN, 6 runs (288 to 289 atoms): 339 to 661 s each on 32 vCPUs (AMD EPYC, Intel Xeon).", "relaxations with a learned potential, and not DFT (289 atoms): 15 s on one shared H100.", "single point with HSE06, 2 runs (288 to 289 atoms): 215 to 288 s each on one H200.", "single point with LAK, 2 runs (288 to 289 atoms): 827 to 896 s each on 32 vCPUs (AMD EPYC, Intel Xeon).", "single point with PBEsol, 2 runs (288 to 289 atoms): 513 to 1,006 s each on 32 vCPUs (AMD EPYC)."]}